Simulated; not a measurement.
{"formula": "GeAsTe", "space_group": "Pnna", "property": "large polarons", "method": {"name": "r²SCAN+rVV10, by Fröhlich's model and Feynman's solution of it, from the band masses, the Born charges and the vibrations at Γ, with the response to a field in r²SCAN", "program": "dft", "known_error": "In our tests on six simple semiconductors and halides, the electrons' coupling lay within 20% of the value that follows from measurements in five (listed by Devreese, arXiv:cond-mat/0004497) and was half of it in CuCl (whose measured phonon we took from memory), and holes, edges of d or f bands and compounds of Pb, Bi or Po weren't tested."}, "notes": ["Spin–orbit coupling is left out. Where an edge is made of the levels of As or Te, other than s levels, it can change that carrier's mass severalfold, and the other values change with the mass.", "Masses are in electron masses, at the polar phonons' energy from each band edge, and α is the Fröhlich coupling. The model leaves out short-range forces, which can trap a carrier whatever its α.", "Here k is in the reciprocal vectors of the cell that is given.", "The remaining notes are on the crystal's structure and ground state.", "Without spin–orbit coupling, a narrow gap in r²SCAN+rVV10 of a compound of Sb, Te, Hg or Tl can be too wide as well as too narrow."], "caution": "Some of these results are doubtful; see the notes after them.", "structure": {"cell": {"a": 5.294, "b": 10.399, "c": 12.845}, "sites": [["Ge", "4c", 0.25, 0, 0.2286], ["Ge", "4d", 0.7267, 0.25, 0.25], ["As", "8e", 0.0739, 0.5784, 0.853], ["Te", "8e", 0.0664, 0.668, 0.3974]], "relaxed_in": "r²SCAN+rVV10", "starting_structure": "a guess, made by putting other elements into another crystal's structure, and relaxing or resizing it with learned potentials"}, "values": {"electron_frohlich_coupling": null, "electron_polaron_binding_meV": null, "electron_polaron_mass_m_e": null, "hole_frohlich_coupling": null, "hole_polaron_binding_meV": null, "hole_polaron_mass_m_e": null, "mean_longitudinal_polar_phonon_meV": null}, "ground_state": {"method": "r²SCAN+rVV10", "program": "dft", "energy_above_hull_meV_per_atom": 13, "magnetic_order": "none"}, "notes_on_the_results": {"notes": ["A polar vibration is so soft that the coupling depends on small errors in the forces. The lowest polar one lies at 38 cm⁻¹, and its kinetic energy is 67% Te, 22% As and 10% Ge. Adding (2.5 meV)² to the square of each vibration's energy changes the coupling by more than our limit of 8%.", "ε∞ is 10.31 and ε₀ is 12.2, and 1/ε∞ − 1/ε₀, as a mean over directions, is 0.0145. The longitudinal polar modes that screen most lie between 5 and 30 meV. One mean stands for them only roughly. Of all this, only ε∞ counts as a value.", "Electrons, at a point near k = (0, 0.17, 0): the conductivity mass is 0.50, and α uses ⟨√m⟩² = 0.57. Summed over the polar modes, α is 0.41, and with a mean phonon of 12 meV the length √(ħ/2mω) is 23.4 Å. The polaron is bound by 5.0 meV, and its mass is 0.55. By direction and band, the masses run from about 0.36 to 2.1 or more, so one mass stands for them only roughly. None of these numbers for the electrons counts as a value, since they rest on that soft vibration.", "Holes, at a point near k = (0.43, 0.11, 0.5): the conductivity mass is 1.1, and α uses ⟨√m⟩² = 1.2, over 2 bands. Summed over the polar modes, α is 0.56, and with a mean phonon of 12 meV the length √(ħ/2mω) is 16.3 Å. The polaron is bound by 7.0 meV, and its mass is 1.2. By direction and band, the masses run from about 0.49 to 4.0 or more, so one mass stands for them only roughly. None of these numbers for the holes counts as a value, since they rest on that soft vibration, and since in r²SCAN+rVV10 another valley at a point near k = (0.25, 0, 0), or a flat stretch of the band, lies within 0.05 eV of their edge, and the model leaves that out.", "The lowest vibration at Γ, at 18 cm⁻¹, is too near zero to tell whether the crystal would distort.", "With so narrow a calculated gap, ε∞ and a light band's mass can be far off, and the polarons' values with them."]}, "run_times": {"this_property": ["r²SCAN+rVV10 finite-difference Γ-point phonons with their ground state (24 atoms, 36 k-points): 5.3 min on 16 vCPUs (AMD EPYC).", "r²SCAN DFPT permittivity and Born charges with their ground state (24 atoms, 36 k-points, further k-points of its own for the field's response): 1.9 min on 16 vCPUs (AMD EPYC).", "r²SCAN+rVV10 single point with band energies, 5 runs (24 atoms, 16 k-points): from 10 s (bands at 7 k-points) to 88 s (bands at 197 k-points) on 16 vCPUs (Intel Xeon), summing to 4.0 min.", "r²SCAN+rVV10 single point with band energies, 2 runs (24 atoms, 16 k-points, bands at 1 k-point): 35 to 42 s each on 4 vCPUs (Intel Xeon).", "Together these used 3.1 vCPU-hours."]}}